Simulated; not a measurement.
{"material": "amorphous SiO₂/largely crystalline HfO₂ with an oxide layer of 50% Gd and 50% Y", "family": "dipole layers between amorphous silica and largely crystalline hafnia", "design": {"dopant": "Y", "codopant": "Gd", "share": 50}, "added_cations_1e14_per_cm2": {"Gd": 3.63, "Y": 3.63}, "method": "Learned potentials made this structure. NEP89 quenched the two films, and PET-MAD relaxed them, and then, with every mass set to 25 u, melted the middle of the stack at 5000 K, held it at 3200 K for 4.5 ps, cooled it to 1400 K in 9 ps and then to 100 K, and relaxed it. r²SCAN in VASP at 420 eV (PAW, Γ point, dipole correction) then relaxed it for up to 12 steps, towards 0.12 eV/Å. Atoms tagged 0 stayed where the potentials put them, and those tagged 2 moved as one body. A threshold shift is the vacuum step of a blank, which is the same stack with a layer of HfO₂, less this stack's. The learned potential is poor for open 4f shells, so it melted Y in place of Gd, and only the DFT relaxation tells the two apart. There Gd is trivalent, with its 4f electrons held in the core, so their levels are left out of the gap. Our DFT code has no PAW file of Eu, Gd or Yb with 4f in the core, so VASP calculated these cells. The undoped ones are our DFT code's.", "check_against_measurements": "This method missed its check: for six elements, differences between mean shifts were 0.32 V off, where 0.25 was allowed and predicting no change gives 0.44. That supports a large change's direction, and not its size. The other quantities are unchecked. Measured with Gd alone, in other stacks: about −0.35 V from a cap of unknown dose, though +0.11 V without the gate's silicon overlayer (Caraveo-Frescas et al., Applied Physics Letters, 2012). Measured with Y alone, in other stacks: −0.14 V for 0.1 nm of its oxide, and −0.22 V for 0.7 nm (Zheng et al., IEEE Transactions on Electron Devices, 2022).", "limits": "There is no silicon channel, gate metal or fixed charge, and the layer was put at the interface by hand. The potentials have no explicit long-range electrostatics. PET-MAD's energies favour large dipoles more than r²SCAN's do, so it probably exaggerates differences between layers. The slab's free faces can set its gap. The melt's height is fixed by an assumed volume for each oxide, which the added thickness mostly repeats.", "note": "This is one small glass. Its step scatters from glass to glass by 0.6 to 1.2 V, depending on the layer, so only the mean of many is a prediction. A state's shares are of its weight inside VASP's PAW spheres, and another division would give other shares.", "zero_of_the_shifts": "The blank only adds HfO₂ to HfO₂, which should shift nothing, yet its vacuum step lies 0.26 ± 0.05 V from that of the stack with no layer, for an unknown cause. So the zero of these shifts is unsure by about that much, and those from the blank were mostly more negative than the measured ones.", "threshold_shift_of_all_cells_V": {"mean": -0.5, "standard_error": 0.072, "cells": 128, "mean_from_the_stack_with_no_layer": -0.236}, "r2SCAN": {"vacuum_step_hafnia_less_silica_eV": -1.226, "slab_gap_eV": 3.921, "highest_filled_state_shares": {"Si": 0.0, "O": 0.91, "Hf": 0.06, "Gd": 0.01, "Y": 0.02}, "lowest_empty_state_shares": {"Si": 0.0, "O": 0.15, "Hf": 0.81, "Gd": 0.01, "Y": 0.02}, "threshold_shift_V": -0.17, "largest_force_left_eV_per_angstrom": 0.141, "dopants": {"Gd": {"effective_coordination_number": 5.72, "oxygen_bond_angstrom": 2.302, "share_of_its_oxygens_on_Si": 0.38, "share_of_its_oxygens_on_Hf": 0.67}, "Y": {"effective_coordination_number": 5.97, "oxygen_bond_angstrom": 2.278, "share_of_its_oxygens_on_Si": 0.29, "share_of_its_oxygens_on_Hf": 0.79}}, "Si_O_Si_bridges": 42, "oxygens_on_one_Si": 12, "O_O_bonds": 0}, "structure_from_the_learned_potentials": {"cell_angstrom": [10.5, 10.5, 29.0], "elements": "Si O O Si O O O O O O O O O O Si O O O O Si O Si O Si O O O Si O O Si O Si Si O O O O O Si O O Si Si Si Si Si O O O O O O Si Si O O O Si Si Si Si O O O O O O Si Si O O O O Hf O O Hf Hf O O Hf O O O O O Hf Hf O O Hf Hf O O Hf O O O O O Hf O O O Hf Hf Hf O O Hf O O O Hf O O O O O O O O Hf O Hf Hf Hf Hf O O O O O O O O Hf Hf Hf Hf O O O Gd O Y Gd Y O O Gd Y O O O O Y O O O O O Gd", "tags": "10011111001101001000000010101101100110010001010000011001001111001111100122122122222111111222112121112121222112121222112211221121211122121222111111111111111111111111", "positions_angstrom": [[5.606, 4.823, 9.836], [6.033, 1.217, 6.306], [3.886, 8.082, 8.622], [2.933, 3.342, 11.047], [2.401, 1.362, 17.162], [0.086, 6.17, 12.302], [10.063, 0.32, 9.939], [6.782, 3.736, 10.221], [4.447, 2.524, 8.033], [1.002, 2.716, 5.27], [3.054, 2.551, 12.471], [8.487, 1.772, 11.356], [8.086, 0.843, 7.992], [1.745, 7.967, 9.883], [3.244, 1.565, 8.563], [6.092, 9.52, 7.838], [1.583, 4.243, 11.209], [9.304, 9.105, 8.041], [6.905, 5.936, 6.035], [1.547, 9.244, 5.873], [5.449, 5.414, 8.285], [9.769, 4.477, 8.502], [0.288, 3.91, 7.402], [2.596, 6.413, 5.996], [0.208, 7.089, 14.75], [10.462, 9.365, 5.594], [7.633, 9.995, 10.102], [6.982, 0.121, 7.009], [4.764, 7.272, 12.5], [4.202, 4.275, 10.551], [2.14, 1.703, 5.884], [9.224, 4.193, 11.58], [6.241, 6.9, 11.983], [4.805, 9.402, 8.81], [7.857, 9.764, 5.94], [9.062, 3.217, 9.207], [2.188, 7.474, 13.162], [8.753, 5.523, 7.812], [1.642, 5.239, 5.398], [2.007, 1.286, 12.848], [5.622, 3.816, 6.134], [9.032, 7.354, 5.977], [8.516, 5.862, 6.248], [9.784, 0.74, 11.525], [4.952, 2.414, 6.482], [2.586, 0.598, 15.674], [9.152, 8.893, 6.406], [4.192, 6.049, 5.977], [2.104, 0.169, 5.332], [2.278, 7.878, 5.291], [9.487, 4.816, 5.387], [2.771, 2.119, 9.983], [0.573, 1.561, 12.094], [5.515, 5.344, 6.649], [2.284, 7.912, 8.374], [5.145, 9.444, 10.42], [2.138, 6.531, 7.551], [2.01, 1.713, 7.52], [8.831, 10.316, 9.034], [1.096, 6.343, 13.611], [0.119, 4.946, 11.185], [8.286, 3.211, 10.646], [3.814, 0.082, 8.4], [1.738, 9.137, 7.477], [10.457, 5.406, 9.653], [4.161, 1.022, 15.273], [6.053, 6.205, 10.55], [2.657, 10.417, 12.346], [6.561, 9.77, 11.275], [0.465, 4.179, 5.812], [3.65, 2.209, 5.535], [2.13, 9.567, 15.814], [7.228, 10.077, 23.664], [1.98, 3.066, 23.681], [10.184, 8.315, 19.214], [1.98, 10.07, 23.669], [4.423, 6.563, 23.73], [3.21, 8.339, 19.704], [5.852, 3.066, 22.19], [9.667, 3.07, 23.727], [7.227, 3.073, 23.658], [0.607, 10.071, 22.198], [9.669, 6.573, 23.721], [0.4, 2.486, 19.862], [9.383, 1.163, 17.405], [6.056, 6.318, 20.085], [4.008, 2.298, 19.254], [3.936, 4.627, 19.733], [7.539, 4.974, 19.524], [1.98, 6.573, 23.68], [4.423, 3.06, 23.725], [0.609, 3.072, 22.206], [0.544, 4.942, 18.924], [1.963, 5.094, 14.077], [9.992, 4.82, 21.912], [5.97, 1.465, 14.144], [2.016, 8.318, 21.718], [0.395, 10.172, 20.005], [5.896, 10.147, 20.132], [7.829, 2.334, 19.264], [7.264, 8.32, 21.713], [1.474, 7.783, 16.476], [9.991, 8.322, 21.906], [0.489, 6.568, 20.114], [2.019, 4.823, 21.725], [8.522, 8.321, 23.295], [3.272, 1.313, 23.303], [9.411, 1.107, 19.352], [5.892, 3.191, 15.518], [7.266, 4.828, 21.709], [5.933, 1.531, 19.53], [4.423, 10.063, 23.728], [8.473, 4.464, 15.458], [9.669, 10.071, 23.721], [8.519, 1.321, 23.292], [7.263, 1.321, 21.706], [3.357, 7.001, 16.177], [6.913, 5.21, 17.655], [9.991, 1.324, 21.908], [4.736, 1.314, 21.906], [3.294, 6.388, 20.09], [0.584, 5.994, 17.282], [4.741, 4.817, 21.915], [3.272, 8.313, 23.303], [8.601, 6.854, 19.186], [5.284, 6.578, 17.123], [8.519, 4.82, 23.295], [6.921, 4.558, 14.304], [5.853, 10.066, 22.195], [3.133, 10.325, 19.767], [5.853, 3.562, 20.115], [9.462, 9.949, 12.417], [2.016, 1.325, 21.718], [4.74, 8.314, 21.912], [8.542, 9.692, 19.06], [7.229, 6.572, 23.674], [1.687, 8.272, 18.441], [0.61, 6.571, 22.203], [5.858, 6.567, 22.2], [3.275, 4.814, 23.308], [2.201, 1.449, 19.328], [6.181, 0.208, 12.496], [4.686, 8.064, 18.433], [9.995, 8.404, 17.192], [9.019, 7.99, 13.162], [6.947, 7.874, 17.196], [4.265, 2.745, 16.952], [8.772, 6.405, 16.707], [7.858, 2.737, 16.9], [9.22, 4.337, 18.445], [8.311, 8.202, 15.033], [8.244, 9.724, 16.521], [3.041, 8.551, 11.497], [7.446, 0.931, 15.278], [7.265, 6.092, 12.931], [4.422, 4.857, 17.823], [5.977, 1.556, 17.601], [6.794, 8.302, 19.393], [5.672, 5.916, 15.195], [2.227, 3.889, 18.906], [1.746, 1.318, 14.464], [6.549, 3.045, 13.087], [7.079, 8.308, 11.851], [3.779, 6.253, 14.201]]}, "structure_after_r2SCAN": {"cell_angstrom": [10.5, 10.5, 29.0], "elements": "Si O O Si O O O O O O O O O O Si O O O O Si O Si O Si O O O Si O O Si O Si Si O O O O O Si O O Si Si Si Si Si O O O O O O Si Si O O O Si Si Si Si O O O O O O Si Si O O O O Hf O O Hf Hf O O Hf O O O O O Hf Hf O O Hf Hf O O Hf O O O O O Hf O O O Hf Hf Hf O O Hf O O O Hf O O O O O O O O Hf O Hf Hf Hf Hf O O O O O O O O Hf Hf Hf Hf O O O Gd O Y Gd Y O O Gd Y O O O O Y O O O O O Gd", "tags": "10011111001101001000000010101101100110010001010000011001001111001111100122122122222111111222112121112121222112121222112211221121211122121222111111111111111111111111", "positions_angstrom": [[5.627, 4.828, 9.826], [6.033, 1.217, 6.306], [3.886, 8.082, 8.622], [2.96, 3.351, 11.032], [2.58, 1.377, 17.078], [0.131, 6.132, 12.319], [10.104, 0.36, 9.897], [6.791, 3.733, 10.202], [4.447, 2.524, 8.033], [1.002, 2.716, 5.27], [3.104, 2.556, 12.448], [8.525, 1.769, 11.339], [8.086, 0.843, 7.992], [1.753, 7.948, 9.888], [3.244, 1.565, 8.563], [6.092, 9.52, 7.838], [1.614, 4.249, 11.19], [9.304, 9.105, 8.041], [6.905, 5.936, 6.035], [1.547, 9.244, 5.873], [5.449, 5.414, 8.285], [9.769, 4.477, 8.502], [0.288, 3.91, 7.402], [2.596, 6.413, 5.996], [0.316, 7.069, 14.772], [10.462, 9.365, 5.594], [7.672, 10.009, 10.085], [6.982, 0.121, 7.009], [4.821, 7.258, 12.477], [4.225, 4.292, 10.55], [2.14, 1.703, 5.884], [9.244, 4.191, 11.577], [6.296, 6.919, 11.936], [4.805, 9.402, 8.81], [7.857, 9.764, 5.94], [9.063, 3.222, 9.21], [2.265, 7.372, 13.137], [8.753, 5.523, 7.812], [1.642, 5.239, 5.398], [2.055, 1.292, 12.81], [5.622, 3.816, 6.134], [9.032, 7.354, 5.977], [8.516, 5.862, 6.248], [9.842, 0.772, 11.489], [4.952, 2.414, 6.482], [2.745, 0.607, 15.598], [9.152, 8.893, 6.406], [4.192, 6.049, 5.977], [2.104, 0.169, 5.332], [2.278, 7.878, 5.291], [9.487, 4.816, 5.387], [2.778, 2.129, 9.975], [0.62, 1.598, 12.072], [5.515, 5.344, 6.649], [2.284, 7.912, 8.374], [5.168, 9.453, 10.409], [2.138, 6.531, 7.551], [2.01, 1.713, 7.52], [8.861, 10.335, 9.022], [1.148, 6.283, 13.627], [0.144, 4.935, 11.181], [8.288, 3.212, 10.654], [3.814, 0.082, 8.4], [1.738, 9.137, 7.477], [10.469, 5.4, 9.649], [4.311, 1.044, 15.162], [6.099, 6.215, 10.511], [2.674, 10.416, 12.279], [6.591, 9.79, 11.24], [0.465, 4.179, 5.812], [3.65, 2.209, 5.535], [2.322, 9.566, 15.74], [7.348, 10.114, 23.488], [2.1, 3.103, 23.506], [10.328, 8.349, 19.106], [2.1, 10.107, 23.494], [4.544, 6.6, 23.555], [3.383, 8.368, 19.571], [5.972, 3.103, 22.014], [9.788, 3.106, 23.552], [7.348, 3.11, 23.482], [0.727, 10.108, 22.022], [9.789, 6.61, 23.546], [0.563, 2.579, 19.728], [9.611, 1.229, 17.292], [6.166, 6.315, 19.896], [4.258, 2.244, 19.089], [4.162, 4.674, 19.563], [7.734, 5.008, 19.383], [2.1, 6.61, 23.504], [4.544, 3.098, 23.55], [0.73, 3.109, 22.031], [0.784, 4.931, 18.851], [1.964, 5.001, 14.082], [10.113, 4.857, 21.736], [6.131, 1.525, 14.055], [2.136, 8.355, 21.542], [0.53, 10.213, 19.873], [6.016, 10.183, 19.972], [8.07, 2.435, 19.151], [7.384, 8.357, 21.537], [1.664, 7.789, 16.419], [10.111, 8.359, 21.73], [0.628, 6.601, 19.968], [2.139, 4.86, 21.549], [8.642, 8.358, 23.119], [3.392, 1.35, 23.127], [9.605, 1.155, 19.224], [6.061, 3.221, 15.4], [7.386, 4.865, 21.533], [6.187, 1.563, 19.396], [4.543, 10.1, 23.552], [8.661, 4.491, 15.302], [9.789, 10.108, 23.545], [8.639, 1.358, 23.116], [7.383, 1.358, 21.53], [3.524, 7.002, 16.048], [7.103, 5.206, 17.534], [10.112, 1.361, 21.732], [4.856, 1.351, 21.731], [3.423, 6.396, 19.892], [0.868, 6.002, 17.237], [4.862, 4.854, 21.739], [3.392, 8.35, 23.128], [8.732, 6.916, 19.103], [5.466, 6.587, 16.999], [8.64, 4.857, 23.119], [7.082, 4.58, 14.204], [5.974, 10.104, 22.02], [3.243, 10.339, 19.657], [6.033, 3.582, 19.962], [9.543, 9.968, 12.363], [2.136, 1.362, 21.542], [4.86, 8.351, 21.737], [8.685, 9.763, 18.915], [7.349, 6.609, 23.498], [1.837, 8.311, 18.35], [0.73, 6.608, 22.027], [5.978, 6.604, 22.025], [3.395, 4.851, 23.132], [2.409, 1.504, 19.225], [6.232, 0.251, 12.446], [4.836, 8.097, 18.283], [10.169, 8.425, 17.099], [9.117, 7.975, 13.043], [7.116, 7.86, 17.076], [4.487, 2.708, 16.857], [9.001, 6.418, 16.602], [8.11, 2.794, 16.76], [9.438, 4.454, 18.308], [8.451, 8.228, 14.934], [8.389, 9.775, 16.414], [3.064, 8.523, 11.5], [7.644, 1.006, 15.12], [7.358, 6.11, 12.84], [4.604, 4.85, 17.645], [6.274, 1.552, 17.47], [6.934, 8.34, 19.237], [5.846, 5.927, 15.103], [2.471, 3.852, 18.823], [1.836, 1.306, 14.428], [6.681, 3.094, 12.969], [7.108, 8.335, 11.812], [3.878, 6.067, 14.123]]}, "run_times": ["melt and quench of 2 cells with the learned potential PET-MAD, 64 runs (164 atoms): 1,919 to 4,267 s each on 4 vCPUs (AMD EPYC, Intel Xeon).", "r²SCAN relaxation in VASP, 128 runs (164 atoms): 941 to 3,904 s each on 16 vCPUs (AMD EPYC, Intel Xeon).", "HSE06 single point in VASP, 4 runs (164 atoms): 1,253 to 2,311 s each on 16 vCPUs (AMD EPYC, Intel Xeon)."]}